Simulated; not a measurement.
{"material": "CaSnO₃/SrSnO₃ on CaSnO₃(001)", "family": "junctions of perovskite oxides", "design": {"substrate": "CaSnO3", "face": "001", "first": "CaSnO3", "second": "SrSnO3"}, "junction": "CaSnO₃/SrSnO₃ on CaSnO₃(001)", "structure": "perovskite", "substrate": "CaSnO₃", "face": "(001)", "method": {"program": "dft", "version": "0.2.0 for most permittivities and relaxations of superlattices", "settings": "PAW at 520 eV. Each layer is relaxed in r²SCAN as a strained bulk crystal. Its band edges are those of a dielectric-dependent hybrid, which is PBE0 with its share of exact exchange set once to the inverse of the layer's electronic permittivity in r²SCAN. r²SCAN adds the shifts from a finer k-mesh and from spin–orbit coupling. The potentials at the atoms of an r²SCAN superlattice line up the two layers, whose middles are held while the interfaces relax, and the barriers are the mean of its two interfaces'."}, "check_against_measurements": {"summary": "The barrier for holes was compared with five measured junctions (Schafranek et al., 2011; Treske et al., 2015; Baniecki et al., 2017; Kim et al., 2019; Hoffmann et al., 2026), which are too few for a verdict. Two of the five are photoemission values that their authors think 0.3 and 0.4 eV too small, and two more junctions were left out since laboratories disagree. Its mean error was 0.58 eV in a value, more than the measured values' mean size of 0.34 eV, and 0.43 eV in a change between two junctions, which beats predicting no change (0.73 eV) only through one of the five. Two barriers calculated as 1.1 eV were measured as 0.16 and 0.30 eV, and one calculated as −0.54 eV as 0.15 eV. HSE06, which hadn't been chosen beforehand, did better on the same five, with 0.37 eV in a value and 0.16 eV in a change. The barrier for electrons did worse than predicting no change, with a mean error of 1.2 eV on six junctions, whose values were derived from valence offsets and gaps, or from tunnelling fits that their authors call underestimates (Kim et al., 2017 and 2019; Cho et al., 2021). Alloys and the gaps are unchecked.", "properties": {"barrier for holes": {"bar": "missed, with too few cases, an error in a change of 0.43 eV, against a bar of 0.35 and 0.73 for predicting no change, and an error in a value of 0.58 eV, against a bar of 0.17", "least_change_taken_as_resolved": "0.75 eV"}}, "failed": {"barrier for electrons": "an error in a change of 0.83 eV, against a bar of 0.13 and 0.27 for predicting no change"}}, "warnings": "An alloy is one small ordered cell, the interfaces are undoped, and the atoms don't vibrate. Whether a layer could be grown, or would relax its strain, separate or take another structure, is untested. Each bulk layer keeps a centre of inversion, so a ferroelectric is calculated unpolarised. The superlattice's free planes can polarise. In five junctions with a titanate, barring their moves in the plane changed the r²SCAN line-up by up to 0.05 eV. Relaxed in the DFT code's r²SCAN, eleven alloys' lattice constants lay from 0.1% below to 0.8% above the interpolated ones, so an alloy's strains can be out by that much. Two B cations in equal amounts are in rock-salt order, whose gap may be far from a random alloy's. The layers share an AO plane at one interface and a BO₂ plane at the other, and the barriers are the mean of the two. Those planes leave no charge even where the cations' valences differ, so any electron gas is left out.", "definitions": "The barrier for electrons is the second layer's conduction edge less the first's, and that for holes is the first's valence edge less the second's. Of the four methods, the last is the result, and the only one that the check against measurements speaks of. The substrate only sets the lattice in the plane. Strain is positive under tension, against a lattice that in an alloy is interpolated linearly between calculated ones.", "barriers_from_the_first_layer_into_the_second_eV": {"r²SCAN": {"electrons": -0.44, "holes": -0.034}, "HSE06": {"electrons": -0.453, "holes": -0.007}, "dielectric-dependent hybrid": {"electrons": -0.454, "holes": -0.01}, "that hybrid with spin–orbit coupling": {"electrons": -0.453, "holes": -0.01}}, "calculated_alignment": "between straddling and staggered, as one barrier is under 0.1 eV", "layers": [{"material": "CaSnO₃", "is_an_ordered_model_of_an_alloy": false, "strains_along_the_cell_vectors_in_the_plane_percent": [0.0, 0.0], "principal_strains_in_the_plane_percent": [0.0, 0.0], "strain_along_the_growth_percent": -0.08, "mean_bonds_A": {"Sn–O": 2.063}, "mean_B_O_B_angles_degrees": {"in the plane": 147.4, "across the plane": 145.7}, "electronic_permittivity_r2scan": 3.93, "share_of_exact_exchange": 0.255, "orbitals_of_the_edges_r2scan": {"valence": {"O 2p": 0.989, "Ca 3p": 0.005}, "conduction": {"O 2s": 0.246, "O 2p": 0.224, "Sn 5s": 0.386, "Ca 3s": 0.007, "Ca 4s": 0.138}}, "gap_eV": {"r²SCAN": 3.287, "HSE06": 4.21, "dielectric-dependent hybrid": 4.982, "that hybrid with spin–orbit coupling": 4.986}, "structure_before_relaxing_A": {"symbols": ["O", "O", "O", "O", "O", "O", "O", "O", "O", "O", "O", "O", "Sn", "Sn", "Sn", "Sn", "Ca", "Ca", "Ca", "Ca"], "cell": [[5.593, 0.0, 0.0], [0.0, 5.593, 0.0], [0.0, 0.0, 7.909]], "positions": [[1.258425, 1.538075, -0.197742], [4.054925, 1.258425, 0.197742], [1.538075, 4.334575, -0.197742], [4.334575, 4.054925, 0.197742], [0.279625, 0.0, 1.97725], [2.516875, 2.7965, 1.97725], [1.258425, 1.538075, 4.152242], [4.054925, 1.258425, 3.756758], [1.538075, 4.334575, 4.152242], [4.334575, 4.054925, 3.756758], [-0.279625, 0.0, 5.93175], [3.076125, 2.7965, 5.93175], [0.0, 0.0, 0.0], [2.7965, 2.7965, 0.0], [0.0, 0.0, 3.9545], [2.7965, 2.7965, 3.9545], [2.7965, 0.0, 1.97725], [0.0, 2.7965, 1.97725], [2.7965, 0.0, 5.93175], [0.0, 2.7965, 5.93175]]}, "structure_after_relaxing_A": {"symbols": ["O", "O", "O", "O", "O", "O", "O", "O", "O", "O", "O", "O", "Sn", "Sn", "Sn", "Sn", "Ca", "Ca", "Ca", "Ca"], "cell": [[5.593, 0.0, 0.0], [0.0, 5.593, 0.0], [0.0, 0.0, 7.902447]], "positions": [[1.115917, 1.671458, 7.477641], [3.912417, 1.125042, 0.424807], [1.680583, 4.467958, 7.477641], [4.477083, 3.921542, 0.424807], [0.5728, 0.207609, 1.975612], [2.2237, 3.004109, 1.975612], [1.115917, 1.671458, 4.376031], [3.912417, 1.125042, 3.526417], [1.680583, 4.467958, 4.376031], [4.477083, 3.921542, 3.526417], [5.0202, -0.207609, 5.926836], [3.3693, 2.588891, 5.926836], [0.0, 0.0, 0.0], [2.7965, 2.7965, 0.0], [-0.0, 0.0, 3.951224], [2.7965, 2.7965, 3.951224], [2.860083, -0.270227, 1.975612], [-0.063583, 2.526273, 1.975612], [2.732917, 0.270227, 5.926836], [0.063583, 3.066727, 5.926836]]}}, {"material": "SrSnO₃", "is_an_ordered_model_of_an_alloy": false, "strains_along_the_cell_vectors_in_the_plane_percent": [-2.27, -2.27], "principal_strains_in_the_plane_percent": [-2.27, -2.27], "strain_along_the_growth_percent": 2.67, "mean_bonds_A": {"Sn–O": 2.044}, "mean_B_O_B_angles_degrees": {"in the plane": 154.4, "across the plane": 179.9}, "electronic_permittivity_r2scan": 3.93, "share_of_exact_exchange": 0.254, "orbitals_of_the_edges_r2scan": {"valence": {"O 2p": 0.987, "Sr 4p": 0.009}, "conduction": {"O 2s": 0.255, "O 2p": 0.147, "Sn 5s": 0.512, "Sr 4s": 0.007, "Sr 5s": 0.08}}, "gap_eV": {"r²SCAN": 2.812, "HSE06": 3.75, "dielectric-dependent hybrid": 4.518, "that hybrid with spin–orbit coupling": 4.523}, "structure_before_relaxing_A": {"symbols": ["O", "O", "O", "O", "O", "O", "O", "O", "O", "O", "O", "O", "Sn", "Sn", "Sn", "Sn", "Sr", "Sr", "Sr", "Sr"], "cell": [[5.593, 0.0, 0.0], [0.0, 5.593, 0.0], [0.0, 0.0, 8.20636]], "positions": [[1.258425, 1.538075, -0.205147], [4.054925, 1.258425, 0.205147], [1.538075, 4.334575, -0.205147], [4.334575, 4.054925, 0.205147], [0.279666, 0.0, 2.05159], [2.516834, 2.7965, 2.05159], [1.538075, 1.258425, 4.308327], [4.334575, 1.538075, 3.898032], [1.258425, 4.054925, 4.308327], [4.054925, 4.334575, 3.898032], [-0.279666, 0.0, 6.15477], [3.076166, 2.7965, 6.15477], [0.0, 0.0, 0.0], [2.7965, 2.7965, 0.0], [0.0, 0.0, 4.10318], [2.7965, 2.7965, 4.10318], [2.7965, 0.0, 2.05159], [0.0, 2.7965, 2.05159], [2.7965, 0.0, 6.15477], [0.0, 2.7965, 6.15477]]}, "structure_after_relaxing_A": {"symbols": ["O", "O", "O", "O", "O", "O", "O", "O", "O", "O", "O", "O", "Sn", "Sn", "Sn", "Sn", "Sr", "Sr", "Sr", "Sr"], "cell": [[5.593, 0.0, 0.0], [0.0, 5.593, 0.0], [0.0, -0.001334, 8.310421]], "positions": [[1.080989, 1.714194, 8.309315], [3.877489, 1.080972, 0.001106], [1.715511, 4.510694, 8.309315], [4.512011, 3.877472, 0.001106], [0.002033, -0.000334, 2.077605], [2.794467, 2.796166, 2.077605], [1.715511, 1.080305, 4.156317], [4.512011, 1.714861, 4.154104], [1.080989, 3.876805, 4.156317], [3.877489, 4.511361, 4.154104], [5.590967, -0.001001, 6.232816], [2.798533, 2.795499, 6.232816], [0.0, 0.0, -0.0], [2.7965, 2.7965, -0.0], [0.0, -0.000667, 4.155211], [2.7965, 2.795833, 4.155211], [2.796414, -0.000334, 2.077605], [8.6e-05, 2.796166, 2.077605], [2.796586, -0.001001, 6.232816], [-8.6e-05, 2.795499, 6.232816]]}}], "superlattice": {"thicknesses_A": {"CaSnO₃": 21.7, "SrSnO₃": 27.0}, "atoms_held": [1, 3, 6, 8, 11, 14, 17, 20, 23, 26, 29, 31, 34, 36, 39, 42, 45, 48, 51, 53, 56, 59, 63, 66, 70, 73, 76, 79, 82, 85, 89, 92, 95, 98, 102, 105, 108, 111, 115, 118], "structure_before_relaxing_A": {"symbols": ["O", "O", "O", "O", "O", "O", "O", "O", "O", "O", "O", "O", "O", "O", "O", "O", "O", "O", "O", "O", "O", "O", "O", "O", "O", "O", "O", "O", "O", "O", "O", "O", "O", "Sn", "Sn", "Sn", "Sn", "Sn", "Sn", "Sn", "Sn", "Sn", "Sn", "Sn", "Ca", "Ca", "Ca", "Ca", "Ca", "Ca", "Ca", "Ca", "Ca", "Ca", "Ca", "O", "O", "O", "O", "O", "O", "O", "O", "O", "O", "O", "O", "O", "O", "O", "O", "O", "O", "O", "O", "O", "O", "O", "O", "O", "O", "O", "O", "O", "O", "O", "O", "O", "O", "O", "O", "O", "O", "O", "Sn", "Sn", "Sn", "Sn", "Sn", "Sn", "Sn", "Sn", "Sn", "Sn", "Sn", "Sn", "Sn", "Sr", "Sr", "Sr", "Sr", "Sr", "Sr", "Sr", "Sr", "Sr", "Sr", "Sr", "Sr", "Sr"], "cell": [[5.593, 0.0, 0.0], [0.0, 5.593, 0.0], [0.0, -0.004336, 48.740598]], "positions": [[1.115917, 1.667122, 48.315791], [1.115917, 1.671458, 7.477641], [1.115917, 1.671458, 15.380088], [3.912417, 1.125042, 8.327254], [3.912417, 1.125042, 16.229701], [1.680583, 4.463623, 48.315791], [1.680583, 4.467958, 7.477641], [1.680583, 4.467958, 15.380088], [4.477083, 3.921542, 8.327254], [4.477083, 3.921542, 16.229701], [0.5728, 0.207609, 1.975612], [0.5728, 0.207609, 9.878059], [0.5728, 0.207609, 17.780506], [2.2237, 3.004109, 1.975612], [2.2237, 3.004109, 9.878059], [2.2237, 3.004109, 17.780506], [1.115917, 1.671458, 4.376031], [1.115917, 1.671458, 12.278478], [1.115917, 1.671458, 20.180925], [3.912417, 1.125042, 3.526417], [3.912417, 1.125042, 11.428864], [3.912417, 1.125042, 19.331311], [1.680583, 4.467958, 4.376031], [1.680583, 4.467958, 12.278478], [1.680583, 4.467958, 20.180925], [4.477083, 3.921542, 3.526417], [4.477083, 3.921542, 11.428864], [4.477083, 3.921542, 19.331311], [5.0202, 5.385391, 5.926836], [5.0202, 5.385391, 13.829283], [3.3693, 2.588891, 5.926836], [3.3693, 2.588891, 13.829283], [3.3693, 2.588891, 21.73173], [-0.0, -0.0, -0.0], [-0.0, -0.0, 7.902447], [-0.0, -0.0, 15.804894], [2.7965, 2.7965, 7.902447], [2.7965, 2.7965, 15.804894], [-0.0, -0.0, 3.951224], [-0.0, -0.0, 11.853671], [-0.0, -0.0, 19.756118], [2.7965, 2.7965, 3.951224], [2.7965, 2.7965, 11.853671], [2.7965, 2.7965, 19.756118], [2.860083, 5.322773, 1.975612], [2.860083, 5.322773, 9.878059], [2.860083, 5.322773, 17.780506], [5.529417, 2.526273, 1.975612], [5.529417, 2.526273, 9.878059], [5.529417, 2.526273, 17.780506], [2.732917, 0.270227, 5.926836], [2.732917, 0.270227, 13.829283], [0.063583, 3.066727, 5.926836], [0.063583, 3.066727, 13.829283], [0.063583, 3.066727, 21.73173], [1.080989, 1.715195, 23.808228], [1.080989, 1.713861, 32.118649], [1.080989, 1.712527, 40.42907], [3.877489, 1.080639, 23.81044], [3.877489, 1.079305, 32.120861], [3.877489, 1.077971, 40.431282], [3.877489, 1.080972, 0.001106], [1.715511, 4.511695, 23.808228], [1.715511, 4.510361, 32.118649], [1.715511, 4.509027, 40.42907], [4.512011, 3.877139, 23.81044], [4.512011, 3.875805, 32.120861], [4.512011, 3.874471, 40.431282], [4.512011, 3.877472, 0.001106], [0.002033, -0.000667, 25.886939], [0.002033, -0.002001, 34.19736], [0.002033, -0.003335, 42.507781], [2.794467, 2.795833, 25.886939], [2.794467, 2.794499, 34.19736], [2.794467, 2.793165, 42.507781], [1.715511, 1.079972, 27.965651], [1.715511, 1.078638, 36.276072], [1.715511, 1.077304, 44.586493], [4.512011, 1.714528, 27.963438], [4.512011, 1.713194, 36.273859], [4.512011, 1.71186, 44.58428], [1.080989, 3.876472, 27.965651], [1.080989, 3.875138, 36.276072], [1.080989, 3.873804, 44.586493], [3.877489, 4.511028, 27.963438], [3.877489, 4.509694, 36.273859], [3.877489, 4.50836, 44.58428], [5.590967, -0.0, 21.731729], [5.590967, -0.001334, 30.04215], [5.590967, -0.002668, 38.352571], [5.590967, -0.004002, 46.662992], [2.798533, 2.795166, 30.04215], [2.798533, 2.793832, 38.352571], [2.798533, 2.792498, 46.662992], [-0.0, -0.000333, 23.809334], [-0.0, -0.001667, 32.119755], [-0.0, -0.003001, 40.430176], [2.7965, 2.796167, 23.809334], [2.7965, 2.794833, 32.119755], [2.7965, 2.793499, 40.430176], [2.7965, 2.7965, -0.0], [-0.0, -0.001, 27.964545], [-0.0, -0.002334, 36.274966], [-0.0, -0.003668, 44.585387], [2.7965, 2.7955, 27.964545], [2.7965, 2.794166, 36.274966], [2.7965, 2.792832, 44.585387], [2.796414, -0.000667, 25.886939], [2.796414, -0.002001, 34.19736], [2.796414, -0.003335, 42.507781], [8.6e-05, 2.795833, 25.886939], [8.6e-05, 2.794499, 34.19736], [8.6e-05, 2.793165, 42.507781], [2.796586, -0.0, 21.731729], [2.796586, -0.001334, 30.04215], [2.796586, -0.002668, 38.352571], [2.796586, -0.004002, 46.662992], [5.592914, 2.795166, 30.04215], [5.592914, 2.793832, 38.352571], [5.592914, 2.792498, 46.662992]]}, "structure_after_relaxing_A": {"symbols": ["O", "O", "O", "O", "O", "O", "O", "O", "O", "O", "O", "O", "O", "O", "O", "O", "O", "O", "O", "O", "O", "O", "O", "O", "O", "O", "O", "O", "O", "O", "O", "O", "O", "Sn", "Sn", "Sn", "Sn", "Sn", "Sn", "Sn", "Sn", "Sn", "Sn", "Sn", "Ca", "Ca", "Ca", "Ca", "Ca", "Ca", "Ca", "Ca", "Ca", "Ca", "Ca", "O", "O", "O", "O", "O", "O", "O", "O", "O", "O", "O", "O", "O", "O", "O", "O", "O", "O", "O", "O", "O", "O", "O", "O", "O", "O", "O", "O", "O", "O", "O", "O", "O", "O", "O", "O", "O", "O", "O", "Sn", "Sn", "Sn", "Sn", "Sn", "Sn", "Sn", "Sn", "Sn", "Sn", "Sn", "Sn", "Sn", "Sr", "Sr", "Sr", "Sr", "Sr", "Sr", "Sr", "Sr", "Sr", "Sr", "Sr", "Sr", "Sr"], "cell": [[5.593, 0.0, 0.0], [0.0, 5.593, 0.0], [0.0, -0.004336, 48.740598]], "positions": [[1.088365, 1.670263, 48.456872], [1.115917, 1.671458, 7.477641], [1.118033, 1.672741, 15.369694], [3.912417, 1.125042, 8.327254], [3.910166, 1.129725, 16.239196], [1.707864, 4.466766, 48.456939], [1.680583, 4.467958, 7.477641], [1.679608, 4.473373, 15.38888], [4.477083, 3.921542, 8.327254], [4.476269, 3.929138, 16.238925], [0.530262, 0.174473, 1.983148], [0.5728, 0.207609, 9.878059], [0.55932, 0.233651, 17.781701], [2.266243, 2.970892, 1.983175], [2.2237, 3.004109, 9.878059], [2.229531, 2.99014, 17.774523], [1.117547, 1.657461, 4.372206], [1.115917, 1.671458, 12.278478], [1.078793, 1.714649, 20.190516], [3.903638, 1.104429, 3.510374], [3.912417, 1.125042, 11.428864], [3.900998, 1.13568, 19.390103], [1.679161, 4.454028, 4.372115], [1.680583, 4.467958, 12.278478], [1.65838, 4.46902, 20.090294], [4.486026, 3.900876, 3.510434], [4.477083, 3.921542, 11.428864], [4.446963, 3.951828, 19.364934], [5.014668, 5.376669, 5.927471], [5.0202, 5.385391, 13.829283], [3.374947, 2.580207, 5.927489], [3.3693, 2.588891, 13.829283], [3.2746, 2.759689, 21.774122], [0.027892, -0.036893, -0.006346], [0.0, 0.0, 7.902447], [-0.003291, 0.010219, 15.805492], [2.7965, 2.7965, 7.902447], [2.796622, 2.798949, 15.803728], [-0.010028, -0.011633, 3.954576], [0.0, 0.0, 11.853671], [0.006103, 0.013651, 19.75641], [2.806646, 2.784867, 3.954566], [2.7965, 2.7965, 11.853671], [2.769982, 2.802637, 19.759254], [2.8345, 5.315928, 1.940394], [2.860083, 5.322773, 9.878059], [2.850665, 5.325928, 17.794244], [5.554911, 2.519415, 1.940312], [5.529417, 2.526273, 9.878059], [5.525254, 2.553455, 17.80544], [2.726473, 0.263711, 5.921018], [2.732917, 0.270227, 13.829283], [0.070136, 3.060202, 5.920998], [0.063583, 3.066727, 13.829283], [0.016888, 3.052709, 21.822173], [1.109808, 1.723895, 23.50929], [1.080989, 1.713861, 32.118649], [1.077438, 1.72182, 40.402695], [3.897879, 1.132289, 24.043349], [3.877489, 1.079305, 32.120861], [3.884468, 1.09132, 40.457391], [3.910251, 1.087467, 0.290619], [1.669765, 4.491651, 23.641916], [1.715511, 4.510361, 32.118649], [1.718872, 4.518282, 40.402635], [4.494939, 3.933299, 24.052298], [4.512011, 3.875805, 32.120861], [4.504874, 3.88784, 40.457395], [4.47901, 3.883962, 0.290649], [0.222389, 0.074548, 25.883409], [0.002033, -0.002001, 34.19736], [0.101209, -0.009192, 42.509364], [2.582832, 2.798806, 25.883539], [2.794467, 2.794499, 34.19736], [2.6951, 2.787293, 42.50935], [1.726575, 1.071163, 28.067456], [1.715511, 1.078638, 36.276072], [1.67864, 1.125218, 44.681527], [4.49325, 1.687321, 27.896916], [4.512011, 1.713194, 36.273859], [4.508711, 1.71858, 44.473766], [1.084362, 3.873512, 28.035813], [1.080989, 3.875138, 36.276072], [1.117471, 3.921705, 44.68146], [3.9143, 4.475871, 27.870412], [3.877489, 4.509694, 36.273859], [3.88049, 4.515065, 44.47372], [5.227873, -0.172026, 21.781546], [5.527352, 0.000493, 30.040502], [5.590967, -0.002668, 38.352571], [5.340831, -0.043713, 46.664947], [2.862448, 2.819477, 30.040053], [2.798533, 2.793832, 38.352571], [3.04833, 2.752826, 46.664934], [-0.017249, 0.041477, 23.813265], [0.0, -0.001667, 32.119755], [0.004884, 0.005432, 40.431832], [2.822031, 2.830343, 23.809036], [2.7965, 2.794833, 32.119755], [2.791465, 2.801915, 40.431827], [2.76834, 2.759613, -0.006356], [0.018887, -0.004689, 27.961185], [0.0, -0.002334, 36.274966], [-0.014476, 0.01124, 44.587779], [2.787665, 2.784893, 27.960102], [2.7965, 2.794166, 36.274966], [2.810643, 2.80774, 44.587787], [2.782873, -0.030958, 25.908588], [2.796414, -0.002001, 34.19736], [2.772094, 0.029843, 42.503295], [0.020984, 2.772384, 25.901529], [8.6e-05, 2.794499, 34.19736], [0.02421, 2.826338, 42.503342], [2.759981, 0.203082, 21.808502], [2.825498, -0.033904, 30.04653], [2.796586, -0.002668, 38.352571], [2.812509, 0.037516, 46.633259], [5.577317, 2.773056, 30.042129], [5.592914, 2.793832, 38.352571], [5.576551, 2.834085, 46.633253]]}}, "run_times": ["r²SCAN relaxation of a strained layer in the DFT code, 4 runs (20 atoms): 44 to 96 s each on 16 vCPUs (AMD EPYC, Intel Xeon).", "r²SCAN bands and permittivity of a strained layer in the DFT code, 2 runs (20 atoms): 80 to 132 s each on 16 vCPUs (AMD EPYC, Intel Xeon).", "r²SCAN, HSE06, dielectric-dependent hybrid and spin–orbit levels of a strained layer in the DFT code, 2 runs (20 atoms): 88 to 159 s each on 16 vCPUs (AMD EPYC, Intel Xeon).", "r²SCAN relaxation of the superlattice (120 atoms): 347 s on 16 vCPUs (Intel Xeon)."]}